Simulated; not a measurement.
{"formula": "Ca4AgGa", "space_group": "P4/mmm", "property": "orbital make-up of the electronic states", "method": {"name": "r²SCAN, with Löwdin's projections of the states", "program": "our DFT code", "known_error": "In our tests on 61 crystals, our DFT code and VASP agreed within 0.05 eV on a centre and 1 point on a share nine times in ten, but another choice of orbitals often changes a share by 10 to 60% of itself, and typically moves a centre by 0.1 eV, or by 0.3 for an early metal's d and 0.7 for a metal's p."}, "notes": ["Our DFT code projects the states on free atoms' orbitals, made orthogonal by Löwdin's method, and our own script averages over energy, so counts and shares are approximate.", "A shell's centre is the mean energy of the middle 80% of its filled states, over all its element's atoms, and its marks are the means around their 10% and 90% points. Its count includes its share of the bonds, so a formally empty shell has one too.", "Energies are from the Fermi level, and states are counted down to −12 eV, or −17 for Ga 4s and Ga 4p. A shell may have gaps between its marks, so its centre is a mean and needn't be a level. Weight in a distant band can pull a mark far out, and the centre too.", "Densities of states are of both spins, and are converged to about 5%, except beside narrow peaks and in dips. Those at the Fermi level are averaged over about 0.1 eV, so beside a steep edge they take in its tail.", "The rest of the states lies in shells that aren't named, such as most elements' outer s, or in no orbital, as between the atoms. Most metals' empty p shells aren't projected on, so their neighbours' counts and shares take in part of that weight.", "The empty d shell of Ca is projected on for the shares, and not for the counts.", "The d shell of Ca is wide enough to take in part of the neighbours' states, so its weight at the Fermi level can be too high."], "structure": {"cell": {"a": 3.686, "c": 13.485}, "sites": [["Ca", "2g", 0, 0, 0.3679], ["Ca", "2h", 0.5, 0.5, 0.1347], ["Ag", "1a", 0, 0, 0], ["Ga", "1d", 0.5, 0.5, 0.5]], "relaxed_in": "r²SCAN", "starting_structure": "a calculated one from the Alexandria database"}, "values": {"filled_shells": {"Ag 4d": {"electrons_per_atom": 9.9, "centre_eV": -4.98, "lower_mark_eV": -5.2, "upper_mark_eV": -4.7}, "Ga 4s": {"electrons_per_atom": 1.7, "centre_eV": -5.78, "lower_mark_eV": -7.0, "upper_mark_eV": -2.6}, "Ga 4p": {"electrons_per_atom": 3.1, "centre_eV": -1.36, "lower_mark_eV": -3.3, "upper_mark_eV": -0.3}}, "states_at_the_fermi_level_per_eV_per_atom": 0.83, "mean_states_per_eV_per_atom_in_ranges_from_the_fermi_level": {"−1.5 to 0 eV": 0.58, "−0.3 to 0 eV": 0.76, "0 to 0.3 eV": 0.75, "0 to 1.5 eV": 0.8}, "shares_at_the_fermi_level_percent": {"Ca 3d": 57, "Ga 4p": 13, "Ag 4d": 1, "Ga 4s": 1, "the rest": 29}, "states_at_the_fermi_level_per_eV_per_atom_of_its_element": {"Ca 3d": 0.71, "Ag 4d": 0.038, "Ga 4s": 0.031, "Ga 4p": 0.66}}, "ground_state": {"method": "r²SCAN", "program": "our DFT code", "energy_above_hull_meV_per_atom": 52, "magnetic_order": "none"}, "notes_on_the_results": {"notes": ["Within 1.5 eV of the Fermi level the density of states, per eV and atom and averaged over about 0.1 eV, is highest (1.56) at +1.45 eV. Within 1.5 eV of the Fermi level it is lowest (0.40) at −0.55 eV."]}, "run_times": {"this_property": ["Our DFT code, r²SCAN single point with density of states, 2 runs (6 atoms, 300 k-points, 1,620-point k-mesh for the density of states): 34 to 37 s each on 4 vCPUs (AMD EPYC).", "Of these, the runs added for the analysis of the shells (methods run: r²SCAN) used 2.5 vCPU-minutes.", "Of these, the runs added for the analysis of the Fermi level (methods run: r²SCAN) used 2.3 vCPU-minutes.", "A calculation may also rest on runs that weren't added for it."]}}